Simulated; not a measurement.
{"formula": "Ca2NbN3", "space_group": "C2/c", "property": "vacancy", "of": {"defect": "N vacancy", "site": ["N", "8f", 0.1416, 0.4385, 0.0617], "charge": 0}, "method": {"name": "r²SCAN supercell, relaxed in a fixed cell", "program": "dft", "known_error": "In 25 pure metals the vacancy's energy was 0.3 eV from the measured one on average and up to 1.1 eV off, and five vacancies other than O's in compounds with a gap were 0.2 to 1.1 eV too low; no alloy or metallic compound was checked, and of magnetic compounds only two oxides, whose O vacancies were 0.3 and 0.9 eV too high."}, "notes": ["It is in a supercell of 72 atoms that repeats every 10.3 Å.", "In the compound the chemical potential of N is at most its element's, and wherever it is lower, the vacancy costs less by as much.", "This functional tends to spread electrons that may really be localised, with a distortion and a deep level, and no starting structure was made to localise a single one.", "Only the neutral defect was calculated, though in a crystal with a gap a charged one may cost less.", "An element's sites are numbered in the order in which the structure lists them.", "The remaining notes are on the crystal's structure and ground state.", "The gap in r²SCAN is typically 20 to 30% too narrow, by our tests."], "caution": "Some of these results are doubtful; see the notes after them.", "structure": {"cell": {"a": 10.343, "b": 6.724, "c": 5.949, "beta": 116.94}, "sites": [["Ca", "8f", 0.1672, 0.0837, 0.0798], ["Nb", "4e", 0, 0.4195, 0.25], ["N", "4e", 0, 0.1332, 0.25], ["N", "8f", 0.1416, 0.4385, 0.0617]], "relaxed_in": "r²SCAN", "starting_structure": "a guess, made by putting other elements into another crystal's structure, and relaxing or resizing it with learned potentials"}, "values": {"formation_energy_with_its_atom_put_in_its_element_eV": 3.35, "the_same_with_no_atom_moved_eV": 4.05, "element_as": "N₂ molecules", "change_of_net_moment_muB": null}, "ground_state": {"method": "r²SCAN", "program": "dft", "energy_above_hull_meV_per_atom": 17, "magnetic_order": "none"}, "notes_on_the_results": {"notes": ["Of the sites that DFT relaxed, the cheapest is N2.", "Relaxing moves the nearest atoms: 2 Nb by 0.16 Å outwards on average; 2 Ca by 0.01 Å outwards on average.", "It has no moment in this cell, where both spins share an odd number of electrons equally, though a lone vacancy would have at least one unpaired. The crystal's gap in r²SCAN is 1.44 eV, and the vacancy leaves 2.0 electrons in it, about 0.7 eV above the valence band, and 1.0 electrons in the conduction band or near it. Electrons or holes crowd the band of so small a cell, and an estimate of that, 0.17 eV, has been taken off the energy. Even so, the vacancy's energy can lie 0.5 eV from a lone one's.", "A learned potential (PET-OMat) gave DFT its first guesses, and found no other low minimum by pushing the atoms around this vacancy. Also relaxed: N1, 0.25 eV higher (its largest move is Nb's 0.17 Å and its highest filled level lies about 1.5 eV above the valence band).", "The remaining notes are on the crystal's structure and ground state.", "The crystal lies 17 meV per atom above another structure of this formula, one from our own calculations in space group Cc."]}, "run_times": {"this_property": ["The learned potential PET-OMat, relaxations of a supercell with a vacancy (71 atoms, 2 defect positions): 40 s on 16 vCPUs (Intel Xeon).", "r²SCAN relaxation in a fixed cell, 3 runs (5 k-points): from 20 s (71 atoms, 5 steps) to 25 s (71 atoms, 6 steps) on 16 vCPUs (AMD EPYC), summing to 66 s.", "r²SCAN single point, 7 runs: from 26 s (71 atoms, 5 k-points) to 56 s (71 atoms, 5 k-points, spin-polarised) on 16 vCPUs (AMD EPYC), summing to 4.8 min.", "r²SCAN single point, 3 runs: from 6 s (12 atoms, 30 k-points) to 39 s (71 atoms, 5 k-points) on 4 vCPUs (AMD EPYC), summing to 56 s.", "Together these used 1.8 vCPU-hours.", "Its runs, timed or not, include those on the perfect crystal, but not any shared ones behind its element's energy."]}}